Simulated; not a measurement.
{"formula": "Ti5Mn4Fe", "space_group": "P4/mmm", "property": "magnetic moments under pressure", "method": {"name": "r²SCAN, from cells of slightly less and more volume with the shape and atoms relaxed, at 0 K", "program": "dft", "known_error": "In our tests of r²SCAN on three strongly magnetic metals, the net moment's fall with pressure was within 12% of the measured one in two of them, but three times too small in YFe₂, and in 29 crystals whose d ln m/d ln V was 1 or more, another meta-GGA found no magnetic order in half, and typically differed by a factor of two in the rest."}, "notes": ["r²SCAN can give V, Cr or Mn moments that are too large, or that the real metal lacks, and may then make it far too soft. In one test, on ten metals in which a third or more of the atoms were of those elements and had at least 1 μB, three bulk moduli were 24 to 43% below the measured ones, and the rest within 18%.", "The remaining notes are on the crystal's structure and ground state.", "r²SCAN puts the magnetic metals Cr, Fe and Co too low in energy beside many of their compounds, so one that has been made can seem unstable, most of all where that element is among its competing phases.", "r²SCAN can give a metal moments that are too large, or that the real one lacks, and can choose the wrong order."], "values": {"log_moment_slope_with_log_volume": 4.97, "hydrostatic_bulk_modulus_GPa": 65.8}, "structure": {"cell": {"a": 3.012, "c": 15.106}, "sites": [["Ti", "1a", 0, 0, 0], ["Ti", "2g", 0, 0, 0.1995], ["Ti", "2g", 0, 0, 0.4031], ["Mn", "2h", 0.5, 0.5, 0.1005], ["Mn", "2h", 0.5, 0.5, 0.3003], ["Fe", "1d", 0.5, 0.5, 0.5]], "relaxed_in": "r²SCAN", "starting_structure": "a calculated one from the Alexandria database"}, "ground_state": {"method": "r²SCAN", "program": "dft", "energy_above_hull_meV_per_atom": 4, "magnetic_order": "ferrimagnetic"}, "notes_on_the_results": {"notes": ["With 2% less and more volume (steps of 0.02 in ln V), and the shape and atoms relaxed, in the same magnetic order, the pressure changes by +1.53 and −1.11 GPa, which is a bulk modulus of 65.8 GPa. Each 1% of volume changes a by 0.31% and c by 0.38%.", "The integral of the spin density's size, which is 1.58 μB per atom, changes by −10.10% when squeezed and by +9.79% when stretched, so d ln m/d ln V is 4.97. The net moment changes by −0.332 and +0.412 μB per formula unit."]}, "run_times": {"this_property": ["r²SCAN relaxation in a fixed cell, 5 runs (10 atoms, 676 k-points, spin-polarised): from 20 s (1 step) to 48 s (5 steps) on 16 vCPUs (AMD EPYC), summing to 2.5 min."]}}